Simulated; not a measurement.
{"formula": "Ge2ON2", "space_group": "Cmc2_1", "property": "point defect", "of": {"defect": "Ge on N's site"}, "method": {"name": "HSE06 supercell at one k-point, with the atoms held where r²SCAN left them after a search in PBEsol, and corrected for its size", "program": "VASP 6.6.1, with our DFT code for the band gap and the permittivities, and pydefect 0.10.1 for the correction", "known_error": "This sort of defect wasn't checked systematically, but donors' levels deeper than 0.1 eV were 0.3 eV from measured ones on average, and anion vacancies' 0.5 eV."}, "notes": ["Charges from +3 to −1 were calculated, in a supercell of 60 atoms whose images lie 9.8 Å apart. There, at one mean-value k-point, away from Γ, VASP relaxed 15 defect structures with PBEsol, and then, with r²SCAN, the best at each charge that the defect held. A relaxation stops, often at its first step in the second functional, once it is predicted to gain under 4 meV more in the first or 8 meV in the second, and that gain is counted. One that runs out of steps may have up to 50 meV left. The size correction (after Kumagai and Oba) uses a static permittivity of 6.6 to 7.6 by axis.", "The remaining notes are on the crystal's structure and ground state.", "The gap in r²SCAN is typically 20 to 30% too narrow, by our tests."], "caution": "Some of these results are doubtful; see the notes after them.", "structure": {"cell": {"a": 9.33, "b": 5.775, "c": 5.124}, "sites": [["Ge", "8b", 0.1751, 0.1542, 0], ["O", "4a", 0, 0.2404, 0.0817], ["N", "8b", 0.2083, 0.1283, 0.6508]], "relaxed_in": "r²SCAN", "starting_structure": "a measured one from the Crystallography Open Database"}, "values": {"host_band_gap_eV": 4.43, "stable_charges": null, "transition_levels": [{"charges": "+3/0", "above_valence_band_eV": null, "below_conduction_band_eV": null}, {"charges": "0/-1", "above_valence_band_eV": null, "below_conduction_band_eV": null}]}, "ground_state": {"method": "r²SCAN", "program": "our DFT code", "energy_above_hull_meV_per_atom": 4, "magnetic_order": "none"}, "notes_on_the_results": {"notes": ["VASP then ran HSE06 on five of the defect's structures and on the perfect cell, with the atoms held. Those are the states that were stable in r²SCAN or might become so, and the hybrid hasn't tested any other charge. The valence-band top is the perfect cell's highest level, moved by r²SCAN's step from its k-point to the true top, and the gap of 4.4 eV is HSE06's by our DFT code.", "The study in r²SCAN has these doubts. The closed shell at a charge of +1 came out unstable beside a stable open one, from whose structure it wasn't started. So a lower form or spin of it may have been missed, and its energy and levels aren't settled. That charge may be the lowest in mid-gap, so the energy there isn't settled. A separate search, for the crystal's doping limits, found this defect lower, with a formation energy at the valence-band top of 1.48 eV at a charge of +1. So which charges are stable isn't settled, nor is any level or energy that this undercuts. The hybrid ran only on its structures, so a level beside a charge of +3, +1 and 0 isn't settled here either.", "As the Fermi level rises through the gap, the defect's charge seems to go from +3 to 0, then −1. (+3/0) isn't settled, and came out 1.91 eV above the valence-band top and 2.52 eV below the conduction-band bottom. It takes more than one electron at once (negative U), and there the charge +2 lies 0.32 eV higher and +1 lies 0.15 eV higher. (0/−1) isn't settled, and came out 2.37 eV above the valence-band top and 2.06 eV below the conduction-band bottom.", "Counting from the valence-band top, the study from r²SCAN's energies, in the same gap, has (+3/0) at 1.83 eV; (0/−1) at 2.39 eV. Not all of that study's levels are settled.", "At a charge of −1, it has 3 Ge at 2.33 to 2.39 Å, 1 N at 2.79 Å and 1 O at 2.83 Å, where N had 3 Ge at 1.83 Å, and lies 1.3 Å off the site. At a charge of 0, with one unpaired electron and 48% of the atoms' spin on one Ge, it has 3 Ge at 2.32 to 2.38 Å, 1 N at 2.64 Å and 1 O at 2.82 Å, where N had 3 Ge at 1.83 Å, and lies 1.1 Å off the site. At a charge of +3, it has 3 O at 2.15 to 2.31 Å and 1 N at 2.43 Å, where N had 3 Ge at 1.83 Å (of which 3 Ge are now 3.03 to 3.62 Å away), and lies 2.2 Å off the site, and one Ge atom has moved 1.1 Å away from the defect's site.", "At a charge of +3 it has moved so far that it is really an interstitial beside a vacancy. Only the nearest neighbours are listed, so longer bonds may be left out.", "HSE06 often makes so wide a gap too narrow, by a few tenths of an eV or, in the widest, by over 2 eV, so levels may lie further from one edge or both than is given, and one just inside the true gap may be missed.", "The remaining notes are on the crystal's structure and ground state.", "Only estimates put some other structures of this formula higher, so one may still be lower. They rest partly on a stored DFT result in VASP's r²SCAN, shifted by a fit to the scale of our DFT code's r²SCAN, and partly on structures that a learned potential relaxed, and DFT didn't."]}, "run_times": {"this_property": ["Our DFT code, r²SCAN single point (10 atoms, 72 k-points): 11 s on 4 vCPUs (AMD EPYC).", "Our DFT code, HSE06 single point with band energies (10 atoms, 48 k-points, bands at 2 k-points): 41 s on 16 vCPUs (AMD EPYC).", "Our DFT code, r²SCAN single point with band energies (10 atoms, 180 k-points, bands at 4 k-points): 15 s on 4 vCPUs (AMD EPYC).", "Our DFT code, r²SCAN DFPT Γ-point phonons, permittivity and Born charges with their ground state (10 atoms, 72 k-points, further k-points of its own for the field's response): 11 s on 16 vCPUs (AMD EPYC).", "pydefect, finite-size charge corrections, 20 runs: 2 to 4 s each on 4 vCPUs, summing to 46 s.", "Its runs, timed or not, include those on the perfect crystal, and the semilocal search for the defect's structures."]}}